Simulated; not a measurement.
{"title": "Diffusion of Fe through hexagonal NbN, by N vacancies", "series": ["Fe in conducting nitrides, on a non-metal's site", "Guests in hexagonal NbN, on the N site"], "method": "Plane-wave PAW DFT in our DFT code, in a neutral periodic cell of the ideal crystal, of fixed size, at 0 K, with no zero-point energy or spin–orbit coupling. The learned potential PET-OMat-S 1.0 proposed starting structures, and gives none of the values. r²SCAN relaxed them with quicker settings: a 2×2×2 k-mesh, a smearing of 0.2 eV, coarser grids, larger cores for a host's late metals, and plane waves that fade out around 390 eV. r²SCAN's energies are single points at those structures, on a 6×6×6 mesh (interpolated from a coarser one) with that cutoff at 510 eV and a search for lower electronic and magnetic states, and are extrapolated from a smearing of 0.1 eV to none. PBEsol, RPBE and optB86b-vdW gave single points on the coarse mesh, with spin only where r²SCAN has moments and with those structures stretched to each one's own lattice, and take r²SCAN's correction for the mesh.", "search": "The potential found 15 forms and tried 103 paths between them. r²SCAN then made 18 relaxations, screened the saddles that could matter by single points, and made 15 climbing-image elastic bands, from bent starts. No saddle's vibrations were calculated. The search allows one vacancy, within 5.2 Å of the guest, and at most one host atom on a wrong site, so it leaves out clusters of vacancies. This is diffusion through the perfect lattice, while in a real film grain boundaries are often much faster.", "definitions": "The migration barrier is the highest saddle of the lowest path found on which the guest can travel without end, over the defect's lowest form. The pair has to travel as a whole, so the vacancy must also get round the guest, or leave it and come back. A binding energy is positive where the two attract. The activation energies are the highest saddle over the lone guest on its site, with and without the cost of making the vacancy, and hold at low temperature while few guests are paired. But where a vacancy costs less than the binding energy, most guests on these sites are paired in equilibrium, so the one with equilibrium vacancies counts from the pair, and equals the migration barrier. Clusters aren't allowed for. A guest that prefers another sort of site has to pay that difference too. A removed host atom goes to a reservoir at either of two limits. Each is where the host meets that pure element (body-centred cubic Nb; N₂ gas) or, if that comes first, where the other element's vacancies cost nothing. Each method has its own limits, which are named as in r²SCAN. These are outer bounds, which ignore antisites, the host's other compounds and any that the guest would form. A relaxation volume is by how much the defect would swell the crystal at a fixed shape (which the bulk modulus also assumes), and directions are on the conventional cell's three axes.", "known_errors": "Against measurements, the main method's activation energies with equilibrium vacancies, taken at a pure element's chemical potential or midway between the two and not at these records' narrower limits, were 51% off on average (2.25 eV, and at worst 101% too high, for Mo in MoSi₂) for 10 cases in TiC, ZrC, NbC, NiAl, MoSi₂, TiSi₂, CoSi₂ and TiN, and 9 were too high. That misses our mark for the values. The other functionals erred alike. The cell's size and the search's limits explain a part. The rest, which wasn't tested, is probably that real samples are off stoichiometry, and diffuse by clusters of defects or along boundaries. So diffusion in a real film may be many decades faster. The barrier wasn't checked apart from the other terms. In tests, a final mesh 1.6 times as dense moved 9 barriers by 0.01 eV on average (0.4% of their size, and 0.03 eV at most), and 21 vacancies' formation energies by 0.03 eV on average (1.4% of their size, and 0.13 eV at most). Cells of twice the size moved 14 barriers by 0.09 eV on average (3.0% of their size, and 0.39 eV at most), and 12 vacancies' formation energies by 0.07 eV on average (2.3% of their size, and 0.29 eV at most). VASP in our DFT code's place moved 7 barriers by 0.01 eV on average (0.3% of their size, and 0.02 eV at most), and 4 vacancies' formation energies by 0.01 eV on average (0.3% of their size, and 0.02 eV at most). The search can miss a lower path or form. Of 53 routes that a test searched again, twice as hard and with other potentials, 4 ended with a saddle or a resting form over 0.1 eV lower, and 2 with one that much higher, by up to 23% of the barrier. Binding energies are less sure in proportion. The denser mesh moved 7 of them by 0.03 eV on average (9% of their size, and 0.06 eV at most), and the larger cells moved 10 by 0.04 eV (10%, and 0.14 eV at most).", "host": {"name": "hexagonal NbN", "structure": "WC type", "space_group": "P-6m2 (187)", "r²SCAN lattice constants, Å": [2.953, 2.953, 2.876], "r²SCAN bulk modulus, GPa": 332, "supercell": "128 sites, at least 11.5 Å from their images", "formation energy, eV per atom": {"r²SCAN": -1.33, "PBEsol": -1.33, "RPBE": -0.95, "optB86b-vdW": -1.34}, "r²SCAN mean Bader charges, e": {"Nb": 1.59, "N": -1.59}, "r²SCAN chemical potentials, in eV from the pure elements'": {"Nb-rich": {"Nb": 0.0, "N": -2.66}, "N-rich": {"Nb": -2.66, "N": 0.0}}}, "values": {"migration barrier, eV": {"r²SCAN": 3.58, "PBEsol": 3.22, "RPBE": 3.12, "optB86b-vdW": 3.25}, "vacancy's formation energy, eV": {"against pure N": {"r²SCAN": 4.62, "PBEsol": 4.64, "RPBE": 3.73, "optB86b-vdW": 4.63}, "Nb-rich": {"r²SCAN": 1.96, "PBEsol": 1.97, "RPBE": 1.82, "optB86b-vdW": 1.96}, "N-rich": {"r²SCAN": 4.62, "PBEsol": 4.64, "RPBE": 3.73, "optB86b-vdW": 4.63}}, "activation energy with equilibrium vacancies, eV": {"Nb-rich": {"r²SCAN": 3.58, "PBEsol": 3.22, "RPBE": 3.12, "optB86b-vdW": 3.25}, "N-rich": {"r²SCAN": 6.15, "PBEsol": 5.83, "RPBE": 4.89, "optB86b-vdW": 5.9}}, "binding energy of the lowest pair, eV": {"r²SCAN": 2.05, "PBEsol": 2.03, "RPBE": 1.96, "optB86b-vdW": 1.98}, "activation energy at a fixed concentration of vacancies, eV": {"r²SCAN": 1.53, "PBEsol": 1.19, "RPBE": 1.16, "optB86b-vdW": 1.27}, "r²SCAN binding energy of a pair 5.11 Å apart, partly with the quicker settings, eV": 0.15, "the path's highest hop that moves the guest": {"in which": "the guest moves 1.18 Å", "its top over the lowest pair, eV": {"r²SCAN": 2.1, "PBEsol": 2.13, "RPBE": 2.04, "optB86b-vdW": 2.1}}, "directions": "That barrier is for travel within the (0 0 1) plane or any equivalent. A vacancy that goes further than 5.2 Å from the guest wasn't tried, and might open more directions at that barrier.", "migration barrier in all three dimensions (an upper bound), eV": {"r²SCAN": 5.47, "PBEsol": 5.3, "RPBE": 4.94, "optB86b-vdW": 5.32}, "agreement": "r²SCAN, PBEsol, RPBE and optB86b-vdW put the migration barrier from 3.12 to 3.58 eV, a spread of 13% of r²SCAN's value."}, "rates": {"about": "Each is log₁₀ of a rate in s⁻¹, as ν exp(−E/kT) with that functional's energy. ν is 12 THz, the frequency in a sine-shaped well of the limiting hop's r²SCAN height, length and mass. That leaves out the entropy and the number of equivalent hops, which can add two or more decades, and an error of 0.1 eV is 0.75 decades at 400 °C.", "one pair's passages over the highest saddle": {"100 °C": {"r²SCAN": -35.2, "PBEsol": -30.5, "RPBE": -29.1, "optB86b-vdW": -30.9}, "400 °C": {"r²SCAN": -13.7, "PBEsol": -11.1, "RPBE": -10.3, "optB86b-vdW": -11.3}, "800 °C": {"r²SCAN": -3.7, "PBEsol": -2.1, "RPBE": -1.6, "optB86b-vdW": -2.2}}}, "the lowest form, in r²SCAN": {"form": "The guest lies off the sites, 1.05 Å from the nearest. Empty sites: N (1.1 Å from the guest), N (2.1 Å from the guest).", "guest's nearest atoms' distances, Å": {"N": [2.09], "Nb": [2.2, 2.2, 2.24, 2.24]}, "guest's Bader charge, e": -1.09, "guest's Bader volume, Å³": 14.1, "guest's moment, μB": 0.0, "relaxation volume, Å³": 9.1, "atoms around the guest (x y z from it, Å)": "N 0.57 -2.01 0.00; Nb 0.57 1.48 1.52; Nb 0.57 1.48 -1.52; Nb -0.98 -1.30 -1.54; Nb -0.98 -1.30 1.54; Nb 2.08 -1.19 -1.44; Nb 2.08 -1.19 1.44; Nb -2.35 1.35 -1.45; Nb -2.35 1.35 1.45; N -0.93 0.52 -2.93; N -0.93 0.52 2.93; N 0.57 3.10 0.00; N -2.40 -2.09 0.00"}, "the highest saddle, in r²SCAN": {"on a hop in which": "an atom of N moves 2.88 Å", "that atom's nearest atoms' distances, Å": {"Nb": [2.03, 2.03, 2.23, 2.23, 2.48, 2.49], "N": [2.27]}, "guest's nearest atoms' distances, Å": {"N": [2.07], "Nb": [2.21, 2.21, 2.26, 2.26]}, "guest's Bader charge, e": -1.12, "guest's Bader volume, Å³": 14.2, "guest's moment, μB": 0.0, "relaxation volume, Å³": 11.4, "atoms around the guest (x y z from it, Å)": "N 0.52 -2.01 0.00; Nb 0.52 1.51 1.52; Nb 0.52 1.51 -1.52; Nb -1.06 -1.28 -1.53; Nb -1.06 -1.28 1.53; Nb 1.96 -1.18 1.47; Nb 1.96 -1.18 -1.47; Nb -2.40 1.38 -1.45; Nb -2.40 1.38 1.45; N -0.99 0.54 -2.93; N -0.99 0.54 2.93; N 0.52 3.13 0.00; N -2.47 -2.06 0.00; N 3.26 -0.64 0.00"}, "path": {"about": "Energies here are r²SCAN's with the quicker settings, over form A, which is the lowest with the final ones. These hops can be repeated without end, and each round advances the guest by 2.56 Å along [2 1 0] on average.", "forms": {"A": {"energy, eV": 0.0, "form": "The guest lies off the sites, 1.05 Å from the nearest. Empty sites: N (1.1 Å from the guest), N (2.1 Å from the guest)."}, "B": {"energy, eV": 0.91, "form": "The guest lies off the sites, 1.14 Å from the nearest. Empty sites: N (1.1 Å from the guest), N (4.0 Å from the guest)."}, "C": {"energy, eV": 0.87, "form": "The guest lies off the sites, 1.13 Å from the nearest. Empty sites: N (1.1 Å from the guest), N (4.6 Å from the guest)."}, "D": {"energy, eV": 1.9, "form": "The guest is on a site of N, 0.37 Å from its centre. Empty site: N (5.1 Å from the guest)."}}, "hops": [{"from": "A", "to": "B", "in which": "an atom of N moves 2.88 Å", "top, eV": 3.53}, {"from": "B", "to": "A", "in which": "an atom of N moves 2.88 Å", "top, eV": 3.53}, {"from": "A", "to": "C", "in which": "an atom of N moves 2.95 Å", "top, eV": 3.56}, {"from": "C", "to": "D", "in which": "the guest moves 1.18 Å", "top, eV": 2.09}, {"from": "D", "to": "C", "in which": "the guest moves 1.18 Å", "top, eV": 2.09}, {"from": "C", "to": "A", "in which": "an atom of N moves 2.95 Å", "top, eV": 3.56}, {"from": "A", "to": "A", "in which": "the guest moves 1.12 Å", "top, eV": 0.22}]}, "run_times": ["r²SCAN relaxation of the perfect supercell, in our DFT code (128 atoms): 78 s on 16 vCPUs (AMD EPYC).", "r²SCAN single points at the full cutoff, on the fine mesh with a search for lower electronic states, and on the coarse mesh, in our DFT code, 2 runs (127 to 128 atoms): 504 to 542 s each on 16 vCPUs (AMD EPYC).", "single points in PBEsol, RPBE, optB86b-vdW, in our DFT code, 2 runs (127 to 128 atoms): 111 to 119 s each on 8 vCPUs (AMD EPYC).", "relaxations of a reference crystal or molecule in each functional, in our DFT code, 8 runs (1 to 2 atoms): 7 to 20 s each on 8 vCPUs (AMD EPYC).", "a search for forms and paths with the learned potential PET-OMat-S 1.0, which only proposes structures (127 atoms): 957 s on 8 vCPUs (AMD EPYC).", "a stretch of the search for the lowest path, which is many r²SCAN relaxations and elastic bands, in our DFT code (127 atoms): 1,457 s on one H100.", "r²SCAN single points at the full cutoff, on the fine mesh with a search for lower electronic states, and on the coarse mesh, in our DFT code, 8 runs (127 to 128 atoms): 30 to 68 s each on one H100.", "single points in PBEsol, RPBE, optB86b-vdW, in our DFT code, 2 runs (127 to 128 atoms): 36 to 164 s each on one H100.", "a search for single sites' forms with the learned potential PET-OMat-S 1.0, which only proposes structures, 2 runs (127 to 128 atoms): 51 to 200 s each on 4 vCPUs (Intel Xeon).", "r²SCAN relaxations of one site, in our DFT code, 2 runs (127 to 128 atoms): 66 to 518 s each on 8 vCPUs (AMD EPYC, Intel Xeon 6975P-C)."]}